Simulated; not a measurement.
{"formula": "YScPtZn", "space_group": "F-43m", "property": "plasma frequency and Fermi velocity", "method": {"name": "r²SCAN", "program": "The DFT code and BoltzTraP2 26.3.1", "known_error": "In our tests on 28 metals, its plasma frequencies missed the measured ones by 13% in the median and were mostly too high, most of all in the magnets Fe and FeSn, at 1.7 and 2.6 times the measured."}, "notes": ["BoltzTraP2 interpolated the bands from 560 irreducible k-points. The sums over the Fermi surface are at 300 K, without spin–orbit coupling. The plasma frequency is Drude's, unscreened. All electrons are taken to have one mean free path λ, which isn't calculated. Correlations that make electrons heavier are left out."], "structure": {"cell": {"a": 6.825}, "sites": [["Y", "4a", 0, 0, 0], ["Sc", "4b", 0.5, 0.5, 0.5], ["Pt", "4c", 0.25, 0.25, 0.25], ["Zn", "4d", 0.75, 0.75, 0.75]], "relaxed_in": "r²SCAN", "starting_structure": "a calculated one from the Alexandria database"}, "values": {"plasma_frequency_eV": 4.3, "rms_fermi_velocity_1e5_m_per_s": 5.43, "resistivity_times_mean_free_path_1e-16_ohm_m2": 14.8}, "ground_state": {"method": "r²SCAN", "program": "dft", "energy_above_hull_meV_per_atom": 72, "magnetic_order": "none"}, "notes_on_the_results": {"notes": ["On their own k-mesh, these sums have 0.48 states per eV and atom at the Fermi level."]}, "run_times": {"this_property": ["r²SCAN single point with band energies, 7 runs (4 atoms, 8×8×8 k-mesh): from 11 s (bands at 45 k-points) to 27 s (bands at 320 k-points) on 4 vCPUs (Intel Xeon), summing to 2.2 min.", "BoltzTraP2, band interpolation and Boltzmann transport, 4 runs (4 atoms, 4 bands): from 9 s (45 irreducible k-points) to 12 s (560 irreducible k-points) on 4 vCPUs (AMD EPYC), summing to 39 s.", "Together these used 12 vCPU-minutes."]}}